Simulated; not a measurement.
{"subject": "A step of wet etching: the Si–Si bond of Si(OH)₃–SiH₃, attacked in water by F⁻, with 3 further water molecules", "context": "The cluster is a free molecule that stands for one site of silicon, with no lattice to hold it. The etchant is met in ammonium fluoride and buffered HF. Clusters and etchants are crossed systematically, so this needn't be a workable etch, and one step's rate isn't a film's etch rate.", "cluster_smiles": "O[Si:1](O)(O)[SiH3:2]", "etchant_smiles": "[F-:3]", "numbered_atoms": "1 is the centre, 2 leaves it, and 3 or an atom like it attacks. Protons on N, O, S and halogens are free to move, so the names are of the starting forms.", "total_charge": -1, "method": {"search": "A learned potential (OrbMol-v2), with a correction for the solvent that we fitted to DFT, searched at random for the complexes, intermediates and saddles, with protons passing directly or by way of the other molecules. It kept only paths on which the named etchant breaks the named bond, though a water may bind the centre too, and which leave the cluster's other bonds whole. So an attack by another of the molecules, on another bond or on a capping group may be faster. Most of that search ran on a quicker network that we taught to copy the potential, which then refined the lowest. All structures are closed shells, so no path by way of radicals, or of the solid's own electrons and holes, was searched.", "structures_and_vibrations": "B3LYP-D4 in PySCF, in a C-PCM continuum of water with SMD's radii (but at least 2 Å for metals), then converged the lowest candidates, followed each saddle downhill to both its ends by relaxations in short steps, and gave the vibrations, by differences of its forces. Its basis is def2-SVP on H to F, and def2-TZVP on heavier atoms without the main groups' f functions, with diffuse functions on N, chalcogens and halogens. Every structure, vibration and energy here is from DFT or beyond. ", "energies": "Final energies are single points by PySCF, in the def2-TZVPD basis with density fitting, in SMD's continuum of water at 25 °C, with SMD18's radii for Br and I and at least 2 Å for each metal. Elements past Kr have def2's scalar-relativistic core potentials, and there is no other relativity, no spin–orbit coupling and no counterpoise correction. The second continuum is C-PCM, with 1.2 times the van der Waals radii (1.32 Å for H, and at least 2.4 Å for metals) and no surface tensions. The values in a vacuum are on the same structures. There most ions with two or more negative charges don't bind their last electrons, which only the basis holds in. CCSD(T) is a composite estimate of its basis limit in a vacuum, with ωB97M-V's solvation energy added: Hartree–Fock in quadruple zeta, MP2's correlation extrapolated from triple and quadruple zeta (both by PySCF), and Psi4's DLPNO-CCSD(T) less its local MP2 in triple zeta, with its normal cut-offs, but for a tight one on pairs and looser ones on triples. The bases are jun-cc-pV(n+d)Z for H, B to F and Al to Cl, cc-pwCVnZ for the d block, and aug-cc-pwCVnZ less its highest diffuse shell for the heavier p block, with core potentials from Cu on. The d block's outer cores and the heavier p block's d shells are correlated, and other cores are frozen. On 14 small reactions of ours, the local approximation was 0.014 eV (0.6% of their mean size) from canonical CCSD(T) on average, and at most 0.04 eV (3%), and bound every complex a little too weakly.", "charges_and_bond_orders": "Charges, Wiberg's bond orders (both in intrinsic atomic orbitals) and frontier levels are ωB97M-V's in SMD. Atoms are numbered by their lines in that point's own structure, and angles are in degrees.", "free_energies": "A free energy adds to each method's energy the zero-point and thermal terms of a rigid rotor and harmonic oscillator, with Grimme's free-rotor entropy for soft modes, at 1 mol/L. Each state is the lowest arrangement that was found for it, with no symmetry number or entropy of conformers, so values are for one bond. Changes of conformer and of hydrogen bonds, the moves of protons away from an intermediate's centre or within the reactants' and products' complexes, and a metal's uptake of water are all taken to be fast.", "barriers_and_rates": "The barrier is the largest rise in free energy along the path, from the separate reactants, their complex, or any intermediate that is reached before that rise's top. B3LYP-D4, with estimated thermal terms, judges which minima off the path are so reached. But where such a minimum seemed deep enough to raise the barrier, and its way in lay within about 30 kJ/mol of that top, ωB97M-V at 25 °C settles it for all methods. Every method's barrier is along the path that is lowest by ωB97M-V, which needn't be its own lowest. Rates are Eyring's, with no tunnelling or recrossing. The continuum is that of pure water at 25 °C at every temperature, which is a rough stand-in for a hot or concentrated bath, and its own entropy is counted in the energy. Bringing molecules together costs a gas's entropy here, so a barrier from the separate reactants probably grows too fast with temperature, by roughly 15 kJ/mol in 100 K, and these rates give no reliable activation energy."}, "known_errors": "These calculations missed their check against measurements, in every method. On 31 measured rates of molecules in water, ωB97M-V's barriers are 13 kJ/mol (17%) off on average, which is over a hundredfold in rate. It orders 49 of 53 clearly different pairs of molecules' rates rightly, but its differences are about as far off as the measured ones are large. Against 19 etch rates of Si, Ge and their compounds, each taken as one site's barrier, it's 27 kJ/mol (30%) off, and orders only 16 of 21 clear pairs rightly, so it doesn't predict selectivities. Its 22 activation energies are 30 kJ/mol (51%) too low on average. No molecule tested an oxidation, fluoride's attack on Si, or any bond of Si or Ge but Si–O, and nothing tested HfO₂, ZrO₂, a low-k film or any III–V compound but AlN. For Si–Si and Si–H bonds, ωB97M-V's barriers are 4 kJ/mol (5%) off on average against five etch rates of silicon, in baths with no oxidant. In our own tests, three new searches in place of the one, with an earlier and less thorough way of following them up, moved 102 barriers by 4 kJ/mol (6%) on average, 13 of them by over 10, and by at most 26. Converging and vibrating the structures again in a triple-zeta basis on every atom moved 21 smaller cases' barriers by 1.2 kJ/mol (1.4%) on average, and by at most 4. The forces leave out the grid's response. Adding it, on a finer grid, moved 34 structures' free energies by 0.3 kJ/mol on average (0.4% of a typical barrier), and by at most 3.", "separate_reactants": {"about": "The zero of every level is the cluster alone at 1 mol/L, and the etchant together with its waters at 1 mol/L, each in the continuum.", "cluster": {"centre": "Si2", "centre's_charge": 1.56, "centre's_neighbours": [{"atoms": "Si2–Si5", "group": "SiH₃, which leaves", "length_ang": 2.341, "bond_order": 0.9, "charge": 0.3}, {"atoms": "Si2–O1", "group": "OH", "length_ang": 1.649, "bond_order": 0.74, "charge": -0.91, "hydrogen_bonds_accepted": 0, "angle_from_the_leaving_atom": 114}, {"atoms": "Si2–O3", "group": "OH", "length_ang": 1.648, "bond_order": 0.76, "charge": -0.91, "hydrogen_bonds_accepted": 0, "angle_from_the_leaving_atom": 105}, {"atoms": "Si2–O4", "group": "OH", "length_ang": 1.649, "bond_order": 0.74, "charge": -0.91, "hydrogen_bonds_accepted": 0, "angle_from_the_leaving_atom": 114}], "highest_filled_eV": -10.131, "lowest_empty_eV": 0.69}, "etchant_with_its_waters": {"molecules": "F⁻ + 3 H₂O", "highest_filled_eV": -11.043, "imaginary_modes_counted_as_real_per_cm": ["44i"]}}, "mechanism": "associative: the centre takes a new group, and the bond breaks afterwards", "lowest_path_found": [{"point": "the reactants' complex", "molecules": "Si₂H₆O₃ + F⁻ + 3 H₂O", "free_energy_at_25_C_kJ_per_mol": {"ωB97M-V": 13.2, "PBE0-D3(BJ)": 6.8, "r²SCAN-D4": 3.1, "LC-ωPBE-D3(BJ)": 16.0, "CCSD(T)": 16.8, "ωB97M-V in C-PCM": 4.3}, "energy_without_thermal_terms_by_ωB97M-V_kJ_per_mol": -60.2, "centre": "Si2", "centre's_charge": 1.52, "centre's_neighbours": [{"atoms": "Si2–Si5", "group": "SiH₃, which leaves", "length_ang": 2.339, "bond_order": 0.92, "charge": 0.31}, {"atoms": "Si2–O1", "group": "OH", "length_ang": 1.646, "bond_order": 0.76, "charge": -0.95, "hydrogen_bonds_accepted": 0, "angle_from_the_leaving_atom": 108}, {"atoms": "Si2–O3", "group": "OH", "length_ang": 1.646, "bond_order": 0.76, "charge": -0.95, "hydrogen_bonds_accepted": 0, "angle_from_the_leaving_atom": 108}, {"atoms": "Si2–O4", "group": "OH", "length_ang": 1.646, "bond_order": 0.76, "charge": -0.95, "hydrogen_bonds_accepted": 0, "angle_from_the_leaving_atom": 108}]}, {"point": "saddle 1", "what": "Between the two ends of its descents, Si2–F6 forms.", "unstable_mode_per_cm": "122i", "that_mode_mostly_changes": ["Si2–F6"], "free_energy_at_25_C_kJ_per_mol": {"ωB97M-V": 40.2, "PBE0-D3(BJ)": 46.0, "r²SCAN-D4": 37.7, "LC-ωPBE-D3(BJ)": 50.2, "CCSD(T)": 47.0, "ωB97M-V in C-PCM": 35.3}, "energy_without_thermal_terms_by_ωB97M-V_kJ_per_mol": -36.3, "centre": "Si2", "centre's_charge": 1.55, "centre's_neighbours": [{"atoms": "Si2–Si5", "group": "SiH₃, which leaves", "length_ang": 2.336, "bond_order": 0.88, "charge": 0.27}, {"atoms": "Si2–O1", "group": "OH", "length_ang": 1.68, "bond_order": 0.68, "charge": -0.89, "hydrogen_bonds_accepted": 1, "angle_from_the_leaving_atom": 115}, {"atoms": "Si2–O3", "group": "OH", "length_ang": 1.67, "bond_order": 0.72, "charge": -0.92, "hydrogen_bonds_accepted": 0, "angle_from_the_leaving_atom": 121}, {"atoms": "Si2–O4", "group": "OH", "length_ang": 1.69, "bond_order": 0.66, "charge": -0.97, "hydrogen_bonds_accepted": 0, "angle_from_the_leaving_atom": 104}, {"atoms": "Si2–F6", "group": "F", "length_ang": 2.141, "bond_order": 0.24, "charge": -0.7, "hydrogen_bonds_accepted": 1, "angle_from_the_leaving_atom": 76}]}, {"point": "intermediate 1", "what": "an adduct", "molecules": "Si₂H₆O₃F⁻ + 3 H₂O", "free_energy_at_25_C_kJ_per_mol": {"ωB97M-V": 27.3, "PBE0-D3(BJ)": 32.2, "r²SCAN-D4": 24.7, "LC-ωPBE-D3(BJ)": 37.7, "CCSD(T)": 30.5, "ωB97M-V in C-PCM": 19.3}, "energy_without_thermal_terms_by_ωB97M-V_kJ_per_mol": -51.9, "centre": "Si2", "centre's_charge": 1.56, "centre's_neighbours": [{"atoms": "Si2–Si5", "group": "SiH₃, which leaves", "length_ang": 2.357, "bond_order": 0.86, "charge": 0.25}, {"atoms": "Si2–O1", "group": "OH", "length_ang": 1.697, "bond_order": 0.67, "charge": -0.89, "hydrogen_bonds_accepted": 1, "angle_from_the_leaving_atom": 119}, {"atoms": "Si2–O3", "group": "OH", "length_ang": 1.758, "bond_order": 0.55, "charge": -0.91, "hydrogen_bonds_accepted": 1, "angle_from_the_leaving_atom": 96}, {"atoms": "Si2–O4", "group": "OH", "length_ang": 1.695, "bond_order": 0.68, "charge": -0.88, "hydrogen_bonds_accepted": 1, "angle_from_the_leaving_atom": 122}, {"atoms": "Si2–F6", "group": "F", "length_ang": 1.794, "bond_order": 0.43, "charge": -0.68, "hydrogen_bonds_accepted": 0, "angle_from_the_leaving_atom": 85}]}, {"point": "saddle 2", "what": "Between the two ends of its descents, Si2–Si5 breaks.", "unstable_mode_per_cm": "136i", "that_mode_mostly_changes": ["Si2–Si5"], "free_energy_at_25_C_kJ_per_mol": {"ωB97M-V": 46.8, "PBE0-D3(BJ)": 51.3, "r²SCAN-D4": 46.4, "LC-ωPBE-D3(BJ)": 71.0, "CCSD(T)": 55.3, "ωB97M-V in C-PCM": 39.3}, "energy_without_thermal_terms_by_ωB97M-V_kJ_per_mol": -24.0, "centre": "Si2", "centre's_charge": 1.88, "centre's_neighbours": [{"atoms": "Si2–Si5", "group": "SiH₃, which leaves", "length_ang": 3.102, "bond_order": 0.29, "charge": -0.23}, {"atoms": "Si2–O1", "group": "OH", "length_ang": 1.652, "bond_order": 0.74, "charge": -0.91, "hydrogen_bonds_accepted": 0, "angle_from_the_leaving_atom": 83}, {"atoms": "Si2–O3", "group": "OH", "length_ang": 1.63, "bond_order": 0.78, "charge": -0.93, "hydrogen_bonds_accepted": 0, "angle_from_the_leaving_atom": 87}, {"atoms": "Si2–O4", "group": "OH", "length_ang": 1.665, "bond_order": 0.69, "charge": -0.89, "hydrogen_bonds_accepted": 1, "angle_from_the_leaving_atom": 82}, {"atoms": "Si2–F6", "group": "F", "length_ang": 1.647, "bond_order": 0.55, "charge": -0.63, "hydrogen_bonds_accepted": 0, "angle_from_the_leaving_atom": 176}]}, {"point": "intermediate 2", "what": "an intermediate with the bond broken and a new group on the centre", "molecules": "SiH₃O₃F + SiH₃⁻ + 3 H₂O", "free_energy_at_25_C_kJ_per_mol": {"ωB97M-V": 19.0, "PBE0-D3(BJ)": 20.9, "r²SCAN-D4": 13.5, "LC-ωPBE-D3(BJ)": 44.5, "CCSD(T)": 23.2, "ωB97M-V in C-PCM": 8.3}, "energy_without_thermal_terms_by_ωB97M-V_kJ_per_mol": -42.0, "centre": "Si2", "centre's_charge": 1.98, "centre's_neighbours": [{"atoms": "Si2–Si5", "group": "SiH₃, which leaves", "length_ang": 4.203, "bond_order": 0, "charge": -0.23}, {"atoms": "Si2–O1", "group": "OH", "length_ang": 1.619, "bond_order": 0.79, "charge": -0.94, "hydrogen_bonds_accepted": 0, "angle_from_the_leaving_atom": 90}, {"atoms": "Si2–O3", "group": "OH", "length_ang": 1.626, "bond_order": 0.76, "charge": -0.92, "hydrogen_bonds_accepted": 1, "angle_from_the_leaving_atom": 43}, {"atoms": "Si2–O4", "group": "OH", "length_ang": 1.615, "bond_order": 0.8, "charge": -0.94, "hydrogen_bonds_accepted": 0, "angle_from_the_leaving_atom": 155}, {"atoms": "Si2–F6", "group": "F", "length_ang": 1.626, "bond_order": 0.6, "charge": -0.6, "hydrogen_bonds_accepted": 0, "angle_from_the_leaving_atom": 82}]}, {"point": "saddle 3", "what": "Between the two ends of its descents, H11 moves from O3 to Si5.", "unstable_mode_per_cm": "981i", "that_mode_mostly_changes": ["O3–H11", "Si5–H11"], "free_energy_at_25_C_kJ_per_mol": {"ωB97M-V": 22.2, "PBE0-D3(BJ)": 21.1, "r²SCAN-D4": 9.2, "LC-ωPBE-D3(BJ)": 43.8, "CCSD(T)": 27.4, "ωB97M-V in C-PCM": 12.8}, "energy_without_thermal_terms_by_ωB97M-V_kJ_per_mol": -31.3, "centre": "Si2", "centre's_charge": 1.96, "centre's_neighbours": [{"atoms": "Si2–Si5", "group": "SiH₃, which leaves", "length_ang": 4.127, "bond_order": 0, "charge": -0.05}, {"atoms": "Si2–O1", "group": "OH", "length_ang": 1.627, "bond_order": 0.77, "charge": -0.95, "hydrogen_bonds_accepted": 0, "angle_from_the_leaving_atom": 92}, {"atoms": "Si2–O3", "group": "OH", "length_ang": 1.609, "bond_order": 0.83, "charge": -0.98, "hydrogen_bonds_accepted": 1, "angle_from_the_leaving_atom": 40}, {"atoms": "Si2–O4", "group": "OH", "length_ang": 1.625, "bond_order": 0.78, "charge": -0.94, "hydrogen_bonds_accepted": 0, "angle_from_the_leaving_atom": 154}, {"atoms": "Si2–F6", "group": "F", "length_ang": 1.633, "bond_order": 0.58, "charge": -0.61, "hydrogen_bonds_accepted": 0, "angle_from_the_leaving_atom": 84}], "other_changing_bonds": [{"atoms": "O3–H11", "length_ang": 1.181, "bond_order": 0.44}, {"atoms": "Si5–H11", "length_ang": 1.897, "bond_order": 0.48}], "other_imaginary_modes_counted_as_real_per_cm": ["20i"]}, {"point": "the products' complex", "molecules": "SiH₂O₃F⁻ + SiH₄ + 3 H₂O", "free_energy_at_25_C_kJ_per_mol": {"ωB97M-V": -87.1, "PBE0-D3(BJ)": -70.3, "r²SCAN-D4": -87.1, "LC-ωPBE-D3(BJ)": -69.7, "CCSD(T)": -84.9, "ωB97M-V in C-PCM": -88.4}, "energy_without_thermal_terms_by_ωB97M-V_kJ_per_mol": -148.4, "centre": "Si2", "centre's_charge": 1.93, "centre's_neighbours": [{"atoms": "Si2–Si5", "group": "SiH₄, which leaves", "length_ang": 4.097, "bond_order": 0, "charge": 0.57}, {"atoms": "Si2–O1", "group": "OH", "length_ang": 1.641, "bond_order": 0.74, "charge": -0.95, "hydrogen_bonds_accepted": 0}, {"atoms": "Si2–O3", "group": "O", "length_ang": 1.575, "bond_order": 0.99, "charge": -1.08, "hydrogen_bonds_accepted": 2}, {"atoms": "Si2–O4", "group": "OH", "length_ang": 1.654, "bond_order": 0.71, "charge": -0.93, "hydrogen_bonds_accepted": 0}, {"atoms": "Si2–F6", "group": "F", "length_ang": 1.635, "bond_order": 0.58, "charge": -0.61, "hydrogen_bonds_accepted": 0}]}], "barrier": {"at_25_C_kJ_per_mol": {"ωB97M-V": 46.8, "PBE0-D3(BJ)": 51.3, "r²SCAN-D4": 46.4, "LC-ωPBE-D3(BJ)": 71.0, "CCSD(T)": 55.3, "ωB97M-V in C-PCM": 39.3}, "range_over_the_methods_kJ_per_mol": 31.7, "that_range_as_percent_of_ωB97M-V's_barrier": 68, "by_ωB97M-V_it_runs": "from the separate reactants to saddle 2", "its_parts_by_ωB97M-V_kJ_per_mol": {"energy_in_a_vacuum": -123.1, "the_continuum": 99.1, "zero_point_energy": 11.5, "thermal_enthalpy": -3.9, "minus_T_times_entropy": 63.2}, "the_same_rise_by_the_structures'_B3LYP-D4_kJ_per_mol": 75.1}, "rates": [{"celsius": 25, "barrier_by_ωB97M-V_kJ_per_mol": 46.8, "log10_of_the_rate_per_second_with_1_mol_per_L_of_etchant": {"ωB97M-V": 4.6, "PBE0-D3(BJ)": 3.8, "r²SCAN-D4": 4.7, "LC-ωPBE-D3(BJ)": 0.3, "CCSD(T)": 3.1, "ωB97M-V in C-PCM": 5.9}, "log10_of_the_dilute_rate_constant_from_the_separate_reactants_by_ωB97M-V_L_per_mol_s": 4.6}, {"celsius": 80, "barrier_by_ωB97M-V_kJ_per_mol": 58.2, "log10_of_the_rate_per_second_with_1_mol_per_L_of_etchant": {"ωB97M-V": 4.3, "PBE0-D3(BJ)": 3.6, "r²SCAN-D4": 4.3, "LC-ωPBE-D3(BJ)": 0.7, "CCSD(T)": 3.0, "ωB97M-V in C-PCM": 5.4}}], "net_reaction": {"about": "That bond's reaction with the neutral reagent, between separate molecules in the continuum with no explicit water, each at 1 mol/L but for water, which is pure. Against eight measured equilibria, ωB97M-V's net reactions are 28 kJ/mol (109%) too favourable for the four in which HF replaces a borate's OH, and 6 (47%) off on average for the rest. Against the NBS tables (Wagman et al., J. Phys. Chem. Ref. Data 11, Suppl. 2, 1982), ωB97M-V in SMD hydrates a lone HF 14 kJ/mol (43%) too weakly, and a water 4 kJ/mol (16%) too strongly, which by itself makes the side with HF too high.", "smiles": "F + O[Si](O)(O)[SiH3] >> O[Si](O)(O)F + [SiH4]", "free_energy_at_25_C_kJ_per_mol": {"ωB97M-V": -163.8, "PBE0-D3(BJ)": -142.8, "r²SCAN-D4": -160.7, "LC-ωPBE-D3(BJ)": -148.9, "CCSD(T)": -160.9, "ωB97M-V in C-PCM": -165.5}, "energy_without_thermal_terms_by_ωB97M-V_kJ_per_mol": -155.5}, "starts_in_the_search": 8543, "series": ["Si–SiH₃, with OH or SiH₃ on the centre, in which what changes is the number of SiH₃ groups on the centre", "Si–SiH₃, with H or OH on the centre, in which what changes is the number of OH groups on the centre", "Si–SiH₃, with OH or F on the centre, in which what changes is the number of F groups on the centre", "M(OH)₃–M′H₃, in which what changes is the elements M and M′", "Si(OH)₃ bound to a larger piece of Si or SiGe, in which what changes is the group that leaves", "Si(OH)₃ bound to a substituted Si, in which what changes is the group that leaves", "Si(OH)₃ bound to a dopant, in which what changes is the group that leaves", "Si(OH)₃–SiH₃ with each etchant"], "structures_ang": {"the separate cluster": ["O -1.732 -1.015 0.006", "Si -0.203 -0.495 -0.323", "O 0.936 -1.598 0.124", "O -0.298 -0.325 -1.960", "Si 0.374 1.481 0.791", "H -1.951 -1.254 0.920", "H 0.886 -2.505 -0.220", "H 0.492 -0.037 -2.441", "H 0.319 1.281 2.263", "H -0.574 2.564 0.421", "H 1.750 1.904 0.418"], "the reactants' complex": ["O 0.759 -0.158 -1.584", "Si -0.722 0.331 -1.059", "O -0.590 1.662 -0.099", "O -1.491 -0.888 -0.266", "Si -2.008 0.909 -2.926", "F 1.610 -0.730 2.344", "O 1.440 1.740 1.646", "O -0.903 -1.275 2.317", "O 2.206 -1.715 0.044", "H 1.298 -0.760 -0.996", "H 0.177 1.715 0.540", "H -1.298 -1.025 0.705", "H -1.304 1.913 -3.771", "H -3.313 1.493 -2.515", "H -2.287 -0.284 -3.772", "H 1.554 0.786 1.935", "H 2.269 1.974 1.204", "H -1.350 -0.626 2.882", "H 0.073 -1.055 2.381", "H 1.991 -1.376 0.963", "H 1.889 -2.630 0.028"], "saddle 1": ["O 0.365 -0.839 -0.876", "Si 1.054 -0.186 0.511", "O 2.477 -0.884 1.035", "O 1.811 1.153 -0.189", "Si -0.450 0.749 2.034", "F 0.231 -1.889 1.515", "O -1.101 0.815 -2.484", "O -0.003 3.016 -1.269", "O -1.242 -3.112 -0.186", "H -0.182 -1.643 -0.759", "H 2.288 -1.705 1.514", "H 1.205 1.843 -0.536", "H -0.085 0.426 3.442", "H -1.839 0.255 1.813", "H -0.528 2.241 1.963", "H -0.486 2.300 -1.750", "H -0.800 0.717 -3.400", "H -0.613 3.307 -0.574", "H -0.556 0.174 -1.962", "H -0.831 -3.952 -0.438", "H -0.715 -2.785 0.594"], "intermediate 1": ["O 1.054 -1.022 -1.114", "Si -0.168 -1.090 0.061", "O 0.549 0.225 0.981", "O -1.548 -0.131 -0.155", "Si -0.039 -2.701 1.778", "F -0.973 -2.379 -0.892", "O 1.176 1.444 -2.474", "O 0.219 2.899 1.111", "O -1.195 2.405 -1.247", "H 0.947 -1.700 -1.799", "H 1.434 0.022 1.315", "H -2.240 -0.599 -0.644", "H 0.530 -3.996 1.301", "H -1.400 -3.021 2.303", "H 0.776 -2.297 2.963", "H 1.201 0.580 -2.007", "H 0.355 1.860 -2.129", "H 0.370 1.915 1.076", "H 1.093 3.290 0.964", "H -1.404 1.500 -0.918", "H -0.735 2.799 -0.473"], "saddle 2": ["O 0.292 3.071 1.004", "Si 0.714 1.477 1.112", "O 1.742 0.842 0.018", "O -0.267 0.430 1.956", "Si -1.506 1.143 -1.028", "F 1.806 1.687 2.327", "O 1.211 -0.808 -2.046", "O -0.446 -2.512 -0.682", "O 0.599 -2.245 1.869", "H -0.405 3.222 0.347", "H 1.441 0.308 -0.762", "H -1.101 0.252 1.491", "H -1.036 1.121 -2.472", "H -2.726 2.036 -1.197", "H -2.227 -0.201 -1.010", "H 0.623 -1.481 -1.618", "H 0.656 -0.387 -2.721", "H -1.230 -1.938 -0.667", "H -0.079 -2.456 0.234", "H 0.370 -1.300 2.010", "H 1.568 -2.264 1.837"], "intermediate 2": ["O -2.260 -0.448 -0.812", "Si -0.814 -1.013 -0.354", "O 0.428 0.024 -0.522", "O -0.560 -2.375 -1.184", "Si 0.216 2.780 1.134", "F -0.911 -1.366 1.230", "O 2.991 -0.905 -0.905", "O -3.225 1.781 0.312", "O 1.906 -3.385 -1.257", "H -2.624 0.375 -0.383", "H 0.397 0.918 0.007", "H 0.350 -2.788 -1.197", "H 0.508 2.831 2.629", "H 0.907 4.080 0.745", "H -1.201 3.363 1.221", "H 3.493 -0.784 -0.085", "H 2.109 -0.498 -0.728", "H -3.752 1.597 1.105", "H -2.474 2.320 0.634", "H 2.421 -2.553 -1.097", "H 2.094 -3.953 -0.494"], "saddle 3": ["O -2.291 -0.498 -0.788", "Si -0.819 -1.025 -0.337", "O 0.380 0.041 -0.470", "O -0.571 -2.394 -1.176", "Si 0.270 2.689 1.096", "F -0.938 -1.425 1.241", "O 2.919 -0.809 -0.832", "O -3.246 1.789 0.285", "O 1.951 -3.317 -1.298", "H -2.641 0.339 -0.385", "H 0.342 1.053 0.137", "H 0.349 -2.775 -1.212", "H 0.665 2.701 2.558", "H 1.035 3.896 0.596", "H -1.114 3.314 1.216", "H 3.390 -0.702 0.008", "H 2.009 -0.443 -0.667", "H -3.779 1.618 1.078", "H -2.495 2.324 0.606", "H 2.425 -2.469 -1.098", "H 2.159 -3.906 -0.557"], "the products' complex": ["O 1.101 -0.370 -1.985", "Si -0.184 -1.290 -1.546", "O -1.225 -0.593 -0.592", "O 0.403 -2.751 -1.039", "Si 1.335 0.186 1.961", "F -0.882 -1.755 -2.950", "O -1.459 1.982 -0.322", "O -2.251 -1.768 1.538", "O 0.820 2.328 -1.747", "H 1.016 0.616 -1.910", "H -0.053 0.356 2.453", "H 0.825 -2.767 -0.168", "H 1.503 -1.174 1.393", "H 1.633 1.204 0.927", "H 2.278 0.353 3.097", "H -1.354 2.175 0.621", "H -1.384 0.975 -0.400", "H -1.847 -1.331 0.730", "H -1.797 -1.357 2.288", "H 0.002 2.320 -1.182", "H 1.521 2.659 -1.166"]}, "run_times": ["search by a learned potential (OrbMol-v2) plus a model of solvation, 3 runs (10 to 21 atoms): 36 to 1,365 s each on 16 vCPUs (AMD EPYC, Intel Xeon).", "convergence of saddles, with the descents to their ends, by B3LYP-D4 in C-PCM water, in PySCF, 4 runs (21 atoms): 500 to 834 s each on 8 vCPUs (AMD EPYC, Intel Xeon).", "relaxation of the lowest candidates by B3LYP-D4 in C-PCM water, in PySCF, 4 runs (21 atoms): 207 to 492 s each on 8 vCPUs (AMD EPYC, Intel Xeon).", "vibrations by B3LYP-D4 in C-PCM water, in PySCF, 7 runs (21 atoms): 262 to 425 s each on 16 vCPUs (AMD EPYC).", "relaxation of the lowest candidates by B3LYP-D4 in C-PCM water, in PySCF, 5 runs (2 to 11 atoms): 12 to 149 s each on 4 vCPUs (AMD EPYC, Intel Xeon).", "vibrations by B3LYP-D4 in C-PCM water, in PySCF, 5 runs (2 to 11 atoms): 7 to 167 s each on 4 vCPUs (AMD EPYC, Intel Xeon).", "search by a learned potential (OrbMol-v2) plus a model of solvation, 3 runs (2 to 8 atoms): 11 to 142 s each on 4 vCPUs (AMD EPYC).", "def2-TZVPD single points in PySCF, in four functionals in SMD water, and in ωB97M-V also in C-PCM and a vacuum, 12 runs (2 to 21 atoms): 11 to 400 s each on 4 vCPUs (AMD EPYC, Intel Xeon)."]}